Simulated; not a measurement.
{"formula": "Pr14C14Cl9", "space_group": "Pc", "property": "orbital make-up of the electronic states", "method": {"name": "r²SCAN, with Löwdin's projections of the states", "program": "our DFT code", "known_error": "In our tests on 61 crystals, our DFT code and VASP agreed within 0.05 eV on a centre and 1 point on a share nine times in ten, but another choice of orbitals often changes a share by 10 to 60% of itself, and typically moves a centre by 0.1 eV, or by 0.3 for an early metal's d and 0.7 for a metal's p."}, "notes": ["Our DFT code projects the states on free atoms' orbitals, made orthogonal by Löwdin's method, and our own script averages over energy, so counts and shares are approximate.", "A shell's centre is the mean energy of the middle 80% of its filled states, over all its element's atoms, and its marks are the means around their 10% and 90% points. Its count includes its share of the bonds, so a formally empty shell has one too.", "Energies are from the Fermi level, and states are counted down to −17 eV. A shell may have gaps between its marks, so its centre is a mean and needn't be a level. Weight in a distant band can pull a mark far out, and the centre too.", "Densities of states are of both spins, and are converged to about 5%, except beside narrow peaks and in dips. Those at the Fermi level are averaged over about 0.1 eV, so beside a steep edge they take in its tail.", "The rest of the states lies in shells that aren't named, such as most elements' outer s, or in no orbital, as between the atoms. Most metals' empty p shells aren't projected on, so their neighbours' counts and shares take in part of that weight.", "The d shell of Pr is wide enough to take in part of the neighbours' states, so its weight in the filled states and at the Fermi level can be too high.", "The remaining notes are on the crystal's structure and ground state.", "Pr is calculated as trivalent, with its 4f electrons held in the core, so their moment and levels are left out. Its PAW file is pslibrary's, regenerated with an added f projector that was set by agreement with VASP."], "values": {"filled_shells": {"Pr 5d": {"electrons_per_atom": 1.9, "centre_eV": -3.42, "lower_mark_eV": -7.6, "upper_mark_eV": -0.5}, "C 2p": {"electrons_per_atom": 3.0, "centre_eV": -4.53, "lower_mark_eV": null, "upper_mark_eV": -1.8}, "Cl 3p": {"electrons_per_atom": 5.4, "centre_eV": -6.01, "lower_mark_eV": -6.8, "upper_mark_eV": -4.9}}, "states_at_the_fermi_level_per_eV_per_atom": 0.28, "mean_states_per_eV_per_atom_in_ranges_from_the_fermi_level": {"−1.5 to 0 eV": 0.26, "−0.3 to 0 eV": 0.26, "0 to 0.3 eV": 0.26, "0 to 1.5 eV": 0.3}, "shares_at_the_fermi_level_percent": {"Pr 5d": 66, "C 2p": 28, "Cl 3p": 2, "the rest": 4}, "states_at_the_fermi_level_per_eV_per_atom_of_its_element": {"Pr 5d": 0.49, "C 2p": 0.21, "Cl 3p": 0.025}}, "structure": {"cell": {"a": 7.677, "b": 29.936, "c": 6.868, "beta": 103.85}, "sites": [["Pr", "2a", 0, 0.0302, 0], ["Pr", "2a", 0.0089, 0.3984, 0.5189], ["Pr", "2a", 0.0791, 0.1035, 0.507], ["Pr", "2a", 0.0856, 0.33, 0.0116], ["Pr", "2a", 0.1598, 0.1712, 0.9927], ["Pr", "2a", 0.1621, 0.2586, 0.4986], ["Pr", "2a", 0.5538, 0.4561, 0.2906], ["Pr", "2a", 0.6218, 0.0436, 0.271], ["Pr", "2a", 0.6326, 0.3858, 0.7774], ["Pr", "2a", 0.7015, 0.1125, 0.7567], ["Pr", "2a", 0.7098, 0.3181, 0.2698], ["Pr", "2a", 0.7818, 0.1857, 0.2645], ["Pr", "2a", 0.7868, 0.2466, 0.7678], ["Pr", "2a", 0.9288, 0.4693, 0.0202], ["C", "2a", 0.0141, 0.1955, 0.6085], ["C", "2a", 0.0193, 0.2355, 0.1102], ["C", "2a", 0.6964, 0.4799, 0.6784], ["C", "2a", 0.7589, 0.4062, 0.1742], ["C", "2a", 0.7673, 0.02, 0.6557], ["C", "2a", 0.8067, 0.4492, 0.6292], ["C", "2a", 0.8293, 0.0952, 0.1599], ["C", "2a", 0.8396, 0.3357, 0.6718], ["C", "2a", 0.8795, 0.0506, 0.6077], ["C", "2a", 0.88, 0.3803, 0.1168], ["C", "2a", 0.9014, 0.165, 0.6563], ["C", "2a", 0.9101, 0.2665, 0.1596], ["C", "2a", 0.9502, 0.1205, 0.1044], ["C", "2a", 0.9598, 0.3096, 0.614], ["Cl", "2a", 0.2048, 0.4738, 0.4081], ["Cl", "2a", 0.2693, 0.0269, 0.3887], ["Cl", "2a", 0.2727, 0.4131, 0.9121], ["Cl", "2a", 0.3429, 0.0838, 0.8903], ["Cl", "2a", 0.3599, 0.3587, 0.3937], ["Cl", "2a", 0.4399, 0.1325, 0.3727], ["Cl", "2a", 0.4444, 0.3031, 0.876], ["Cl", "2a", 0.512, 0.2438, 0.3794], ["Cl", "2a", 0.5115, 0.1903, 0.8756]], "relaxed_in": "r²SCAN", "starting_structure": "a calculated one from the Materials Project"}, "ground_state": {"method": "r²SCAN", "program": "our DFT code", "energy_above_hull_meV_per_atom": 0, "magnetic_order_without_4f_moments": "none"}, "notes_on_the_results": {"notes": ["Part of C 2p lies far down, among the s bands, which pull its lower mark down to −9.4 eV, so that isn't given as a value.", "Within 1.5 eV of the Fermi level the density of states, per eV and atom and averaged over about 0.1 eV, is highest (0.37) at +0.65 eV. Within 1.5 eV of the Fermi level it is lowest (0.15) at −0.60 eV."]}, "run_times": {"this_property": ["Our DFT code, r²SCAN single point with density of states (74 atoms, 90 k-points, 270-point k-mesh for the density of states): 94 min on 16 vCPUs (Intel Xeon)."]}}